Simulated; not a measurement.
{"formula": "Mn5Si3O12", "space_group": "R-3c", "property": "the elastic constants, and the bulk, shear and Young's moduli", "method": {"name": "small strains, starting from the crystal as relaxed in MS2", "program": "VASP 6.6.1", "run_in": "MS2", "as_run": ["VASP strained the relaxed crystal, in MS2."], "in_general": "The cell is strained slightly along each independent direction, its atoms are relaxed, and the elastic constants are read from the stresses, in the ground state's own method and magnetic order. The moduli are Hill's means for a dense polycrystal at 0 K. They say how a perfect crystal gives at first, and nothing of when it yields or breaks. Our DFT code, VASP or ABINIT gives the forces and stresses, and our own scripts fit the constants to them. Outside our DFT code they also relax the atoms, and they correct VASP's stress for its cutoff."}, "notes": ["VASP strained the relaxed crystal, in MS2."], "structure": {"cell": {"a": 16.584, "c": 10.329}, "sites": [["Mn", "6b", 0, 0, 0], ["Mn", "18d", 0.5, 0, 0], ["Mn", "18e", 0.1248, 0, 0.25], ["Mn", "18e", 0.618, 0, 0.25], ["Si", "36f", 0.0397, 0.2065, 0.5816], ["O", "36f", 0.0025, 0.0978, 0.8861], ["O", "36f", 0.0365, 0.2754, 0.8794], ["O", "36f", 0.0581, 0.24, 0.4286], ["O", "36f", 0.081, 0.5302, 0.8303]], "relaxed_in": "MS2", "starting_structure": "a measured one from the Crystallography Open Database"}, "values": {"bulk_modulus_in_GPa": null, "shear_modulus_in_GPa": null, "Young's_modulus_in_GPa": null}, "notes_on_the_results": {"notes": ["Stiffness: no result. A strained cell's calculation didn't finish."]}, "run_times": {"this_calculation": ["The learned potential PET-OMat, finite-difference Hessian to precondition DFT's relaxation, 3 runs (80 atoms): 46 to 48 s each on 4 vCPUs, summing to 2.4 min.", "VASP, MS2 relaxation (80 atoms, 3×3×3 k-mesh, spin-polarised, 3 steps): 86 min on 32 vCPUs (AMD EPYC).", "VASP, MS2 relaxation in a fixed cell for the elastic constants (80 atoms, 3×3×3 k-mesh, spin-polarised, 8 steps): 5.4 h on 32 vCPUs (AMD EPYC).", "VASP, MS2 relaxation in a fixed cell for the elastic constants, unfinished (80 atoms, 3×3×3 k-mesh, spin-polarised): 10 h on 32 vCPUs (AMD EPYC).", "Together these used 540 vCPU-hours."]}}